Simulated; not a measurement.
{"formula": "LaMgPd2Zn", "space_group": "I-4m2", "property": "relaxed structure and formation energy", "method": {"name": "r²SCAN", "program": "dft", "known_error": "On alloys and other crystals with few anions or none in our tests, it missed measured formation enthalpies by 0.05 eV per atom and volumes by 1.5% on average. Its competing phases and elements may have used any of our builds. Put on one zero, their energies agreed within 0.13 meV per atom in nine of ten, but about one magnetic run in fifty ended in another state."}, "notes": ["A learned potential took the relaxation's first steps, and DFT finished it. No distortion of lower symmetry was looked for, except any that an order of spins or orbitals brings, so the crystal may be unstable against one.", "The hull is built from a list of measured and predicted phases of these elements, in the same method. Most of those were relaxed by a learned potential and then loosely by DFT, which in a few left the potential's cell as it was.", "In our tests the cohesive energies of 22 transition metals missed by 0.4 eV per atom on average, and a compound carries its elements' errors in proportion.", "The states at the Fermi level are averaged over about 0.1 eV.", "Our list of phases has no other structure of this formula, so none was compared."], "values": {"formation_energy_eV_per_atom": -0.68, "energy_above_hull_meV_per_atom": 41, "cohesive_energy_eV_per_atom": 3.74, "band_gap_eV": 0.0, "states_at_fermi_level_per_eV_per_atom": 0.44, "unenhanced_sommerfeld_coefficient_mJ_per_K2_per_mol_of_atoms": 1.05, "density_g_per_cm3": 7.24, "volume_Å3_per_atom": 20.25, "magnetic_order": "none", "dimensions_of_bonding": 3, "is_polar": false, "nearest_neighbours_Å": {"Mg–Pd": 2.64, "Pd–Zn": 2.64, "La–Pd": 3.19}, "neighbours": {"La": "8 Pd at 3.19 Å, 4 Mg at 3.67 Å and 4 Zn at 3.67 Å", "Mg": "4 Pd at 2.64 Å, 4 Zn at 2.88 Å and 4 La at 3.67 Å", "Pd": "2 Mg at 2.64 Å, 2 Zn at 2.64 Å, 1 Pd at 2.74 Å and 4 La at 3.19 Å", "Zn": "4 Pd at 2.64 Å, 4 Mg at 2.88 Å and 4 La at 3.67 Å"}, "lowest_mixture_of_other_formulas": [{"formula": "LaPdZn", "space_group": "Pnma", "share_of_atoms": 0.6, "formation_energy_eV_per_atom": -0.723, "structure_is_from": "the Materials Project"}, {"formula": "MgPd", "space_group": "Pm-3m", "share_of_atoms": 0.4, "formation_energy_eV_per_atom": -0.717, "structure_is_from": "the Materials Project"}], "energy_above_that_mixture_meV_per_atom": 41}, "structure": {"cell": {"a": 4.071, "c": 12.214}, "sites": [["La", "2a", 0, 0, 0], ["Mg", "2c", 0, 0.5, 0.25], ["Pd", "4e", 0, 0, 0.388], ["Zn", "2d", 0, 0.5, 0.75]], "relaxed_in": "r²SCAN", "before_relaxation": {"source": "a calculated one from the Alexandria database", "space_group": "I-4m2", "cell": {"a": 4.071, "c": 12.434}, "sites": [["La", "2a", 0, 0, 0], ["Mg", "2c", 0, 0.5, 0.25], ["Pd", "4e", 0, 0, 0.3894], ["Zn", "2d", 0, 0.5, 0.75]]}}, "notes_on_the_results": {"notes": ["The formation energy is relative to double hcp La, hcp Mg, fcc Pd (ferromagnetic in r²SCAN, unlike the real metal; the moments lower that metal by about 10 meV per Pd atom) and hcp Zn.", "No lower state came from starting with parallel or opposed spins."]}, "run_times": {"relaxation_and_ground_state": ["The learned potential PET-MAD, first guess at the structure, which DFT may not use (5 atoms): 15 s on 4 vCPUs (AMD EPYC).", "r²SCAN single point, 8 runs: from 7 s (5 atoms, 288 k-points, spin-polarised, light settings) to 53 s (10 atoms, 144 k-points, spin-polarised, light settings) on 4 vCPUs, summing to 2.7 min.", "r²SCAN single point (10 atoms, 144 k-points, spin-polarised, light settings): 14 s on 16 vCPUs (Intel Xeon).", "r²SCAN relaxation (5 atoms, 400 k-points, 4 steps): 15 s on 4 vCPUs (Intel Xeon).", "r²SCAN single point with band energies (5 atoms, 512 k-points, bands at 187 k-points): 17 s on 4 vCPUs (AMD EPYC).", "Together these used 18 vCPU-minutes."]}}